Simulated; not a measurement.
{"material": "amorphous SiO₂/largely crystalline HfO₂ with an oxide layer of 75% Pm and 25% Ce", "family": "dipole layers between amorphous silica and largely crystalline hafnia", "design": {"dopant": "Ce", "codopant": "Pm", "share": 75}, "added_cations_1e14_per_cm2": {"Ce": 1.81, "Pm": 5.44}, "method": "Learned potentials made this structure. NEP89 quenched the two films, and PET-MAD relaxed them, and then, with every mass set to 25 u, melted the middle of the stack at 5000 K, held it at 3200 K for 4.5 ps, cooled it to 1400 K in 9 ps and then to 100 K, and relaxed it. r²SCAN in our DFT code at 500 eV (PAW, Γ point, dipole correction) then relaxed it for up to 12 steps, towards 0.12 eV/Å. Atoms tagged 0 stayed where the potentials put them, and those tagged 2 moved as one body. The undoped stacks' and crystalline oxides' values were calculated beforehand in our DFT code, with the same PAW files. A threshold shift is the vacuum step of a blank, which is the same stack with a layer of HfO₂, less this stack's. The learned potential is poor for open 4f shells, so it melted La in place of Pm, and only the DFT relaxation tells the two apart. There Pm is trivalent, with its 4f electrons held in the core, so their levels are left out of the gap.", "check_against_measurements": "This method missed its check: for six elements, differences between mean shifts were 0.32 V off, where 0.25 was allowed and predicting no change gives 0.44. That supports a large change's direction, and not its size. The other quantities are unchecked. No measured shift was compared for Ce. No measured shift was compared for Pm.", "limits": "There is no silicon channel, gate metal or fixed charge, and the layer was put at the interface by hand. The potentials have no explicit long-range electrostatics. PET-MAD's energies favour large dipoles more than r²SCAN's do, so it probably exaggerates differences between layers. The slab's free faces can set its gap. The melt's height is fixed by an assumed volume for each oxide, which the added thickness mostly repeats.", "note": "This is one small glass. Its step scatters from glass to glass by 0.6 to 1.2 V, depending on the layer, so only the mean of many is a prediction. A state's shares are as our DFT code divides it among the atoms, and another division would give other shares.", "caution": "Some of these results are doubtful; see the notes after them.", "zero_of_the_shifts": "The blank only adds HfO₂ to HfO₂, which should shift nothing, yet its vacuum step lies 0.26 ± 0.05 V from that of the stack with no layer, for an unknown cause. So the zero of these shifts is unsure by about that much, and those from the blank were mostly more negative than the measured ones.", "threshold_shift_of_all_cells_V": {"mean": -0.546, "standard_error": 0.064, "cells": 127, "mean_from_the_stack_with_no_layer": -0.279}, "r2SCAN": {"vacuum_step_hafnia_less_silica_eV": -0.93, "slab_gap_eV": 1.437, "highest_filled_state_shares": {"O": 0.95, "Si": 0.0, "Hf": 0.03, "Pm": 0.02, "Ce": 0.0}, "lowest_empty_state_shares": {"O": 0.03, "Si": 0.0, "Hf": 0.0, "Pm": 0.0, "Ce": 0.97}, "threshold_shift_V": -0.046, "largest_force_left_eV_per_angstrom": 0.059, "dopants": {"Ce": {"effective_coordination_number": 4.59, "oxygen_bond_angstrom": 2.236, "share_of_its_oxygens_on_Si": 0.2, "share_of_its_oxygens_on_Hf": 0.6}, "Pm": {"effective_coordination_number": 5.83, "oxygen_bond_angstrom": 2.377, "share_of_its_oxygens_on_Si": 0.44, "share_of_its_oxygens_on_Hf": 0.48}}, "Si_O_Si_bridges": 42, "oxygens_on_one_Si": 12, "O_O_bonds": 0}, "structure_from_the_learned_potentials": {"cell_angstrom": [10.5, 10.5, 30.0], "elements": "O O O O O O Si O Si Si Si O O O O O Si Si Si O O O O O O Si Si Si O O O Si O O O O Si O O O O Si O O O O Si Si O O Si Si O O Si O O O O O Si Si Si Si O O O Si O O O Si O O Hf O O Hf O Hf O O O Hf O Hf O O O O Hf O Hf Hf Hf Hf O O O O O O Hf O O O Hf O Hf O O O O Hf O O Hf Hf O O O Hf O O Hf O Hf O O O Hf Hf O O O Hf Hf O O O O Hf O O O Pm O O O O Ce O O O Pm Pm Pm O O O Pm Pm Ce O O", "tags": "101110011011010001010010011000100001011110010000100011110011111001010101211122122221221112212111211211222111121122221212211221122111221221112221111111111111111111111", "positions_angstrom": [[5.734, 2.424, 17.25], [5.072, 6.774, 6.744], [6.12, 5.73, 9.836], [9.109, 4.018, 12.4], [5.356, 7.423, 13.215], [7.881, 7.636, 6.406], [1.552, 8.604, 6.749], [7.279, 7.402, 11.361], [2.846, 5.221, 9.847], [4.148, 9.952, 6.581], [10.39, 9.698, 14.138], [4.879, 8.056, 10.693], [2.979, 3.093, 6.651], [5.221, 3.303, 10.776], [3.766, 5.393, 8.473], [9.77, 1.144, 8.838], [4.413, 2.364, 6.882], [6.775, 6.712, 12.784], [8.202, 1.289, 9.242], [2.652, 3.609, 10.029], [1.189, 4.68, 8.232], [5.832, 3.13, 6.574], [3.203, 2.926, 12.449], [2.469, 7.542, 7.613], [9.342, 5.638, 5.685], [1.913, 7.473, 13.946], [3.686, 2.746, 10.942], [9.357, 4.074, 6.132], [6.7, 7.83, 8.598], [0.802, 9.751, 7.612], [1.532, 6.212, 10.021], [0.252, 5.694, 9.094], [4.373, 0.968, 6.034], [9.897, 6.681, 8.093], [2.63, 5.498, 6.15], [8.081, 2.739, 10.036], [3.447, 0.871, 9.035], [9.214, 9.752, 15.273], [0.427, 10.09, 10.344], [3.878, 5.495, 11.123], [2.826, 7.734, 12.607], [7.42, 2.819, 6.854], [1.883, 1.278, 8.852], [3.728, 1.045, 16.129], [0.444, 3.66, 6.044], [4.423, 2.023, 8.47], [1.805, 4.212, 6.776], [0.62, 0.262, 8.852], [6.147, 5.18, 12.424], [3.784, 10.035, 8.174], [9.432, 7.019, 6.553], [6.34, 7.835, 7.02], [8.997, 2.712, 15.959], [9.881, 4.673, 10.017], [6.244, 7.351, 10.089], [1.767, 5.857, 14.226], [8.34, 2.939, 5.446], [7.462, 1.465, 7.787], [4.365, 9.834, 12.704], [3.662, 1.122, 10.634], [5.42, 4.882, 10.998], [9.304, 3.404, 10.94], [4.341, 8.314, 12.278], [3.541, 6.37, 7.198], [8.438, 3.956, 7.53], [8.263, 0.202, 10.492], [2.795, 9.296, 5.876], [5.248, 1.682, 15.851], [5.598, 9.187, 6.456], [9.798, 10.303, 12.73], [0.24, 7.899, 6.009], [9.78, 0.394, 11.238], [7.836, 3.091, 22.536], [9.536, 5.619, 15.938], [3.088, 6.578, 20.141], [1.474, 1.278, 20.734], [7.835, 10.092, 22.536], [3.997, 1.337, 23.033], [5.97, 3.446, 19.592], [1.332, 6.586, 24.128], [7.88, 1.339, 24.493], [10.364, 6.588, 22.734], [10.363, 3.088, 22.736], [7.738, 2.937, 20.454], [2.627, 4.837, 24.504], [1.332, 3.086, 24.129], [3.898, 4.382, 16.364], [1.218, 9.743, 19.305], [9.124, 1.323, 20.911], [7.879, 4.838, 24.491], [6.586, 3.086, 24.123], [3.734, 8.398, 20.893], [9.249, 4.837, 23.021], [2.494, 3.092, 20.376], [5.222, 4.569, 18.059], [7.78, 10.142, 20.277], [0.186, 1.336, 24.549], [1.192, 6.837, 19.695], [9.218, 10.154, 18.771], [5.44, 1.336, 24.554], [6.573, 10.464, 18.513], [0.72, 3.313, 19.539], [1.332, 10.086, 24.129], [0.185, 4.838, 24.55], [2.586, 6.59, 22.547], [6.55, 8.54, 20.292], [2.306, 2.839, 16.794], [5.002, 2.52, 14.502], [5.221, 1.454, 19.126], [10.362, 10.086, 22.738], [1.196, 10.5, 14.657], [3.931, 1.413, 20.871], [5.11, 10.086, 22.741], [6.586, 6.585, 24.122], [2.627, 1.34, 24.505], [5.439, 8.335, 24.554], [5.334, 8.495, 18.584], [9.25, 1.337, 23.021], [6.568, 1.247, 20.672], [2.584, 3.091, 22.546], [7.837, 6.59, 22.536], [7.568, 6.711, 20.294], [0.373, 8.086, 17.22], [2.627, 8.339, 24.503], [3.999, 8.336, 23.031], [9.046, 8.339, 20.846], [10.332, 8.19, 19.122], [5.439, 4.836, 24.554], [7.878, 8.338, 24.49], [3.346, 5.316, 18.601], [2.786, 10.194, 20.459], [0.073, 1.344, 19.308], [0.185, 8.335, 24.551], [5.11, 3.086, 22.741], [6.439, 0.604, 15.627], [6.586, 10.085, 24.123], [9.25, 8.336, 23.02], [8.688, 2.428, 18.673], [0.921, 4.215, 16.968], [7.075, 4.947, 17.326], [5.111, 6.586, 22.739], [3.997, 4.836, 23.032], [2.584, 10.092, 22.547], [3.542, 4.775, 21.001], [2.659, 8.026, 15.288], [2.183, 9.735, 16.923], [5.743, 6.367, 19.323], [2.024, 2.958, 14.821], [8.747, 6.874, 18.669], [7.801, 6.695, 13.96], [9.117, 4.472, 17.62], [4.008, 10.289, 18.805], [3.483, 2.653, 18.624], [1.054, 1.334, 17.489], [3.91, 4.518, 14.043], [10.348, 4.118, 14.315], [8.227, 7.572, 16.017], [8.437, 4.844, 20.65], [0.412, 8.151, 13.845], [6.234, 8.081, 16.973], [2.009, 6.293, 16.936], [3.113, 0.928, 13.634], [8.219, 0.949, 16.697], [3.432, 7.832, 18.252], [10.187, 1.998, 11.288]]}, "structure_after_r2SCAN": {"cell_angstrom": [10.5, 10.5, 30.0], "elements": "O O O O O O Si O Si Si Si O O O O O Si Si Si O O O O O O Si Si Si O O O Si O O O O Si O O O O Si O O O O Si Si O O Si Si O O Si O O O O O Si Si Si Si O O O Si O O O Si O O Hf O O Hf O Hf O O O Hf O Hf O O O O Hf O Hf Hf Hf Hf O O O O O O Hf O O O Hf O Hf O O O O Hf O O Hf Hf O O O Hf O O Hf O Hf O O O Hf Hf O O O Hf Hf O O O O Hf O O O Pm O O O O Ce O O O Pm Pm Pm O O O Pm Pm Ce O O", "tags": "101110011011010001010010011000100001011110010000100011110011111001010101211122122221221112212111211211222111121122221212211221122111221221112221111111111111111111111", "positions_angstrom": [[5.786, 2.347, 16.992], [5.072, 6.774, 6.744], [6.105, 5.715, 9.842], [9.191, 4.008, 12.408], [5.29, 7.459, 13.164], [7.881, 7.636, 6.406], [1.552, 8.604, 6.749], [7.234, 7.425, 11.342], [2.847, 5.221, 9.845], [4.148, 9.952, 6.581], [10.445, 9.635, 14.063], [4.827, 8.041, 10.632], [2.979, 3.093, 6.651], [5.204, 3.298, 10.835], [3.766, 5.393, 8.473], [9.77, 1.144, 8.838], [4.413, 2.364, 6.882], [6.721, 6.771, 12.777], [8.202, 1.289, 9.242], [2.664, 3.606, 9.975], [1.189, 4.68, 8.232], [5.832, 3.13, 6.574], [3.077, 2.903, 12.384], [2.469, 7.542, 7.613], [9.342, 5.638, 5.685], [1.917, 7.414, 13.843], [3.662, 2.74, 10.918], [9.357, 4.074, 6.132], [6.7, 7.83, 8.598], [0.802, 9.751, 7.612], [1.533, 6.208, 10.016], [0.252, 5.694, 9.094], [4.373, 0.968, 6.034], [9.897, 6.681, 8.093], [2.63, 5.498, 6.15], [8.088, 2.733, 10.045], [3.447, 0.871, 9.035], [9.281, 9.7, 15.215], [0.418, 10.064, 10.324], [3.865, 5.471, 11.138], [2.775, 7.673, 12.483], [7.42, 2.819, 6.854], [1.883, 1.278, 8.852], [3.789, 0.915, 15.899], [0.444, 3.66, 6.044], [4.423, 2.023, 8.47], [1.805, 4.212, 6.776], [0.62, 0.262, 8.852], [6.123, 5.206, 12.452], [3.784, 10.035, 8.174], [9.432, 7.019, 6.553], [6.34, 7.835, 7.02], [9.121, 2.665, 15.775], [9.883, 4.659, 10.0], [6.21, 7.344, 10.075], [1.798, 5.788, 14.138], [8.34, 2.939, 5.446], [7.462, 1.465, 7.787], [4.234, 9.835, 12.617], [3.67, 1.119, 10.623], [5.418, 4.88, 11.022], [9.326, 3.393, 10.946], [4.271, 8.317, 12.207], [3.541, 6.37, 7.198], [8.438, 3.956, 7.53], [8.25, 0.179, 10.464], [2.795, 9.296, 5.876], [5.285, 1.592, 15.609], [5.598, 9.187, 6.456], [9.794, 10.26, 12.698], [0.24, 7.899, 6.009], [9.765, 0.366, 11.214], [7.944, 3.033, 22.29], [9.551, 5.565, 15.739], [3.19, 6.526, 19.902], [1.575, 1.208, 20.498], [7.943, 10.034, 22.29], [4.105, 1.279, 22.787], [6.068, 3.382, 19.35], [1.44, 6.528, 23.882], [7.987, 1.281, 24.247], [10.472, 6.53, 22.488], [10.471, 3.03, 22.49], [7.819, 2.876, 20.218], [2.734, 4.779, 24.258], [1.44, 3.028, 23.882], [3.919, 4.36, 16.148], [1.327, 9.672, 19.061], [9.228, 1.264, 20.668], [7.987, 4.78, 24.245], [6.694, 3.027, 23.877], [3.84, 8.346, 20.641], [9.357, 4.779, 22.774], [2.6, 3.025, 20.158], [5.277, 4.507, 17.831], [7.885, 10.088, 20.038], [0.294, 1.278, 24.303], [1.291, 6.776, 19.444], [9.32, 10.098, 18.52], [5.547, 1.278, 24.308], [6.689, 10.449, 18.272], [0.855, 3.231, 19.258], [1.44, 10.027, 23.883], [0.293, 4.78, 24.304], [2.693, 6.532, 22.301], [6.651, 8.496, 20.032], [2.323, 2.845, 16.67], [4.969, 2.447, 14.285], [5.321, 1.406, 18.898], [10.47, 10.028, 22.491], [1.273, 10.416, 14.548], [4.03, 1.356, 20.625], [5.218, 10.028, 22.495], [6.694, 6.527, 23.876], [2.734, 1.282, 24.259], [5.547, 8.277, 24.308], [5.435, 8.444, 18.327], [9.357, 1.279, 22.775], [6.662, 1.182, 20.448], [2.692, 3.033, 22.299], [7.944, 6.532, 22.29], [7.648, 6.665, 20.04], [0.475, 8.004, 16.984], [2.735, 8.281, 24.256], [4.106, 8.278, 22.785], [9.145, 8.276, 20.594], [10.441, 8.127, 18.874], [5.547, 4.778, 24.308], [7.986, 8.28, 24.244], [3.41, 5.283, 18.363], [2.894, 10.13, 20.211], [0.183, 1.267, 19.079], [0.293, 8.277, 24.304], [5.218, 3.028, 22.495], [6.519, 0.566, 15.359], [6.694, 10.027, 23.877], [9.358, 8.278, 22.774], [8.771, 2.37, 18.444], [0.971, 4.249, 16.767], [7.115, 4.878, 17.125], [5.218, 6.527, 22.493], [4.105, 4.778, 22.786], [2.692, 10.034, 22.3], [3.646, 4.717, 20.75], [2.688, 7.963, 15.168], [2.292, 9.679, 16.749], [5.795, 6.328, 19.096], [2.02, 2.911, 14.703], [8.826, 6.824, 18.406], [7.777, 6.826, 13.917], [9.185, 4.436, 17.432], [4.099, 10.251, 18.548], [3.607, 2.643, 18.401], [1.173, 1.255, 17.277], [3.855, 4.423, 13.903], [10.458, 4.076, 14.266], [8.426, 7.554, 15.889], [8.511, 4.789, 20.353], [0.407, 8.078, 13.758], [6.437, 8.068, 16.785], [2.129, 6.278, 16.744], [3.093, 0.956, 13.567], [8.251, 0.904, 16.506], [3.519, 7.804, 17.962], [10.183, 1.963, 11.274]]}, "notes_on_the_results": {"known_limit": "Where our DFT code holds a lanthanide's 4f shell in the core, it uses pslibrary's PAW files with an added f projector. That projector was set by agreement with VASP, so a repeat in VASP isn't wholly independent. "}, "run_times": ["melt and quench of 2 cells with the learned potential PET-MAD, 64 runs (165 atoms): 2,588 to 6,067 s each on 4 vCPUs (AMD EPYC, Intel Xeon).", "r²SCAN relaxation in our DFT code, 128 runs (165 atoms): 529 to 2,604 s each on 16 vCPUs (AMD EPYC, Intel Xeon).", "HSE06 single point in our DFT code, 4 runs (165 atoms): 817 to 1,322 s each on 16 vCPUs (AMD EPYC, Intel Xeon)."]}